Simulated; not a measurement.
{"formula": "KPrS2", "space_group": "R-3m", "property": "quasiparticle band gap", "method": {"name": "G₀W₀ from r²SCAN, without phonons or spin–orbit coupling", "program": "our DFT code", "known_error": "In our tests on six semiconductors with 4f electrons in the core, G₀W₀ from r²SCAN missed the measured optical gap by up to 0.5 eV, either way."}, "notes": ["The 4f electrons of Pr are held in the core, so this is the gap between the other bands, and any 4f level inside it is missed. There is no harder PAW file with that core, so every run has the usual one for Pr.", "Excitons absorb light below this gap: by some tens of meV in a covalent semiconductor, by up to several tenths of an eV in an oxide, and by 1 to 4 eV where molecular ions or separate groups, such as NO₂⁻ or VO₄³⁻, hold them.", "Our DFT code gives the quasiparticle levels, and our own scripts extrapolate them in plane waves and k-points and interpolate them onto a denser mesh of k-points.", "Coordinates of k are in the reciprocal axes of the conventional cell.", "The remaining notes are on the crystal's structure and ground state.", "Pr is calculated as trivalent, with its 4f electrons held in the core, so their moment and levels are left out. Its PAW file is pslibrary's, regenerated with an added f projector that was set by agreement with VASP."], "caution": "The crystal's structure or ground state is in some doubt; see the notes after the results.", "values": {"band_gap_eV": 3.91, "gap_type": "indirect", "valence_top_at": "Γ", "conduction_bottom_at": "zone-boundary point k = (0, 0.5, 1)", "least_direct_gap_eV": 4.37, "least_direct_gap_at": "zone-boundary point k = (0, 0.5, 1)", "numerical_error_eV": 0.07, "quasiparticle_weight_at_valence_top": 0.77, "quasiparticle_weight_at_conduction_bottom": 0.81, "gap_between_the_same_states_in_r²SCAN_eV": 2.57, "gap_between_the_same_states_with_bare_exchange_eV": 9.2}, "structure": {"cell": {"a": 4.206, "c": 21.872}, "sites": [["K", "3a", 0, 0, 0], ["Pr", "3b", 0, 0, 0.5], ["S", "6c", 0, 0, 0.2375]], "relaxed_in": "r²SCAN+rVV10", "starting_structure": "a measured one from the Crystallography Open Database"}, "ground_state": {"method": "r²SCAN+rVV10", "program": "our DFT code", "energy_above_hull_meV_per_atom": 0, "band_gap_eV": 2.53, "magnetic_order_without_4f_moments": "none"}, "notes_on_the_results": {"notes": ["G₀W₀ starts from r²SCAN without rVV10, whose gap on this structure is 2.57 eV.", "On 49 k-points, with the screening and the empty bands cut off at 100 eV, G₀W₀'s gap is an unconverged 3.74 eV. Extrapolating the mesh, from 32 and 49 points, changes that by 0.00 eV. Extrapolating the basis, by runs with harder PAW files and cutoffs of up to 400 eV on a coarser mesh, and by a remainder that is fitted to higher cutoffs in small cells, changes it by +0.17 eV. The numerical error is about ±0.07 eV, mostly from the basis.", "The remaining notes are on the crystal's structure and ground state.", "Learned potentials relaxed some other structures of this formula and put them higher, and DFT didn't calculate them, so one may still be lower."]}, "run_times": {"this_property": ["Our DFT code, G₀W₀@r²SCAN quasiparticle energies with their ground state, 5 runs (4 atoms): from 6 s (4 k-points, 270 bands, 100 eV screening cutoff) to 15 s (4 k-points, 1,080 bands, 260 eV screening cutoff) on 4 vCPUs (Intel Xeon), summing to 49 s.", "Our DFT code, G₀W₀@r²SCAN quasiparticle energies with their ground state (4 atoms, 4 k-points, 2,045 bands, 400 eV screening cutoff): 7 s on 16 vCPUs (AMD EPYC).", "Our DFT code, r²SCAN+rVV10 single point with band energies (4 atoms, 108 k-points, bands at 11 k-points): 5 s on 4 vCPUs (Intel Xeon).", "Together these used 5.5 vCPU-minutes."]}}